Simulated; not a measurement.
{"formula": "Li2Sr4Al2Ta2ON8", "space_group": "P2_1/c", "property": "band gap under pressure", "method": {"name": "r²SCAN, from cells of slightly less and more volume with the shape and atoms relaxed, at 0 K", "program": "dft", "known_error": "In our tests of r²SCAN on nine mostly stiff crystals without moments, the gap's dE/d ln V was on average 1.0 eV from the measured one and its dE/dP 7 meV per GPa, though a soft crystal's error per GPa can be many times that."}, "notes": ["The slopes leave out spin–orbit coupling, which can change them.", "The remaining notes are on the crystal's structure and ground state.", "The gap in r²SCAN is typically 20 to 30% too narrow, by our tests."], "caution": "Some of these results are doubtful; see the notes after them.", "structure": {"cell": {"a": 6.006, "b": 9.996, "c": 10.853, "beta": 120.11}, "sites": [["Li", "4e", 0.3079, 0.0121, 0.0034], ["Sr", "4e", 0.0662, 0.2431, 0.0718], ["Sr", "4e", 0.2622, 0.5642, 0.7967], ["Al", "4e", 0.3849, 0.2463, 0.9027], ["Ta", "4e", 0.2754, 0.599, 0.24], ["O", "2a", 0, 0, 0], ["N", "4e", 0.0676, 0.1671, 0.3305], ["N", "4e", 0.3153, 0.0871, 0.7965], ["N", "4e", 0.3839, 0.632, 0.1011], ["N", "4e", 0.4964, 0.6959, 0.411]], "relaxed_in": "r²SCAN", "starting_structure": "a calculated one from the Materials Project"}, "values": {"gap_slope_with_pressure_meV_per_GPa": 48.3, "gap_slope_with_log_volume_eV": -3.95, "least_direct_gap_slope_with_log_volume_eV": null, "hydrostatic_bulk_modulus_GPa": 81.9}, "ground_state": {"method": "r²SCAN", "program": "dft", "energy_above_hull_meV_per_atom": 4, "band_gap_eV": 3.2, "band_gap_with_spin_orbit_eV": 3.2, "magnetic_order": "none"}, "notes_on_the_results": {"notes": ["With 2% less and more volume (steps of 0.02 in ln V), and the shape and atoms relaxed, the pressure changes by +1.78 and −1.49 GPa, which is a bulk modulus of 81.9 GPa. Each 1% of volume changes a by 0.30%, b by 0.16% and c by 0.66%, and the angles too.", "The r²SCAN gap changes by +75 meV when squeezed and by −83 meV when stretched, so dE/d ln V is −3.95 eV and dE/dP is 48.3 meV per GPa.", "The least direct gap changes by +106 meV when squeezed and by −119 meV when stretched. Those make no single slope. The squeezed side alone gives a dE/d ln V of −5.29 eV and the stretched side −5.94, and neither counts as a result."]}, "run_times": {"this_property": ["r²SCAN relaxation in a fixed cell, 9 runs (38 atoms, 72 k-points): from 27 s (3 steps) to 64 s (7 steps) on 16 vCPUs (AMD EPYC), summing to 7.1 min.", "r²SCAN single point with band energies, 3 runs (38 atoms, 20 k-points, bands at 73 k-points): 18 to 30 s each on 16 vCPUs (AMD EPYC), summing to 75 s.", "Together these used 2.2 vCPU-hours."]}}